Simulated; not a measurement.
{"formula": "RbCeTeCl2", "space_group": "Cmcm", "property": "effective masses", "method": {"name": "r²SCAN+rVV10 without spin–orbit coupling or phonons, as the bare bands' conductivity masses, averaged over each edge's carriers at 300 K", "program": "The DFT code and BoltzTraP2 26.3.1", "known_error": "We have no test on magnets or on bands as narrow as its holes', whose masses depend strongly on the functional, and whose real carriers often hop as small polarons."}, "notes": ["A carrier's mass is the harmonic mean over directions.", "The distance to the next band is the least at one k-point, among the states within 0.1 eV of the edge.", "Spin–orbit coupling on its heavy atoms can change the masses markedly.", "The moments are held in their order, which a real crystal may have lost at 300 K. Another order, even of nearly the same energy, can halve or double a heavy mass.", "Values are capped at 50 mₑ. A heavier mass is only rough, and the interpolation's noise can make it far too light.", "Coordinates of k are in the reciprocal axes of the conventional cell.", "The remaining notes are on the crystal's structure and ground state.", "r²SCAN leaves the 4f electron of trivalent Ce at the Fermi level, which can make an insulator a metal. A partly filled 4f shell has several states in r²SCAN, and a calculation can end in one that is up to 0.1 eV per atom above the lowest.", "Beside the open 4f shell of trivalent Ce, Eu or Yb, the gap in r²SCAN+rVV10 usually opens at the 4f levels, and was 4 to 8 times too narrow in our tests on five oxides.", "r²SCAN+rVV10 can choose the wrong magnetic order, or give one to a crystal that really has none."], "caution": "Some of these results are doubtful; see the notes after them.", "structure": {"cell": {"a": 4.566, "b": 17.114, "c": 9.086}, "sites": [["Rb", "4c", 0, 0.2777, 0.25], ["Ce", "4a", 0, 0, 0], ["Te", "4c", 0, 0.5124, 0.25], ["Cl", "8f", 0, 0.1578, 0.5264]], "relaxed_in": "r²SCAN+rVV10", "starting_structure": "a calculated one from the Alexandria database"}, "values": {"electron_mass_mₑ": 0.59, "electron_masses_by_direction_mₑ": {"along a": 0.39, "along c": 0.4, "along b": "over 50"}, "electron_density_of_states_mass_mₑ": 1.5, "effective_density_of_conduction_states_at_300_K_per_cm3": 4.5e+19, "conduction_bottom_at": "zone-boundary point k = (0, 1, 0)", "distance_to_the_next_conduction_band_of_its_spin_eV": 0.6, "hole_mass_mₑ": "over 50", "hole_masses_by_direction_mₑ": {"along a": "over 50", "along c": "over 50", "along b": "over 50"}, "hole_density_of_states_mass_mₑ": 26, "effective_density_of_valence_states_at_300_K_per_cm3": 3.3e+21, "valence_top_at": "zone-boundary point k = (0.5, 0.5, 0.5)", "distance_to_the_next_valence_band_of_its_spin_eV": 1.16}, "ground_state": {"method": "r²SCAN+rVV10", "program": "dft", "energy_above_hull_meV_per_atom": 67, "magnetic_order": "antiferromagnetic"}, "notes_on_the_results": {"notes": ["Electrons, whose edge lies at the zone-boundary point k = (0, 1, 0): 0.39 mₑ along a, 0.40 along c and 2700 along b, with a harmonic mean of 0.59. Their density-of-states mass, with all bands and valleys, is 1.47 mₑ. At the edge's own wavevector, the next band of its spin lies 0.74 eV higher. Among the states within 0.1 eV of the edge, that vertical distance falls to about 0.60 eV.", "Holes, whose edge lies at the zone-boundary point k = (0.5, 0.5, 0.5): 78 mₑ along a, over 100000 along c and over 100000 along b, with a harmonic mean of 230. Their density-of-states mass, with all bands and valleys, is 25.9 mₑ. At the edge's own wavevector, the next band of its spin lies 1.17 eV lower. Among the states within 0.1 eV of the edge, that vertical distance falls to about 1.16 eV.", "HSE06 puts the valence top at zone-boundary point k = (0, 1, 0), so the holes' masses may differ from these.", "The gap of these bands, 0.49 eV, is well under HSE06's, 1.93, so their edges may be other states than the real ones, or have other shapes.", "The conduction band may be cerium's 4f, which r²SCAN misplaces."]}, "run_times": {"this_property": ["r²SCAN+rVV10 single point with band energies, 7 runs (10 atoms, 108 k-points, spin-polarised): from 37 s (bands at 50 k-points) to 2.7 min (bands at 129 k-points) on 16 vCPUs, summing to 10 min.", "BoltzTraP2, band interpolation and Boltzmann transport (10 atoms, 4 bands, 565 irreducible k-points): 28 s on 4 vCPUs (AMD EPYC).", "Together these used 2.7 vCPU-hours."]}}